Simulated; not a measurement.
{"formula": "Sc4NiAl12", "space_group": "Im-3m", "property": "electric field gradients and quadrupole couplings", "method": {"name": "r²SCAN", "program": "dft", "known_error": "In our tests on 74 crystals, 83 quadrupole couplings of various elements lay typically 10% from the measured ones, and within 25% four times in five, though small ones can be far off."}, "notes": ["The gradients are for atoms at rest. Vzz is the tensor's principal value of largest size. A coupling is the size of eQVzz/h, for the isotope's tabulated quadrupole moment Q (Stone, IAEA, INDC(NDS)-0833, 2021). A site's number counts its element's sites in the structure's order."], "caution": "Some of these results are doubtful; see the notes after them.", "structure": {"cell": {"a": 8.296}, "sites": [["Sc", "8c", 0.25, 0.25, 0.25], ["Ni", "2a", 0, 0, 0], ["Al", "12d", 0.25, 0, 0.5], ["Al", "12e", 0.2806, 0, 0]], "relaxed_in": "r²SCAN", "starting_structure": "a guess, made by putting other elements into a known structure and scaling its cell"}, "values": {"sites": {"Sc": {"Vzz_1e21_V_per_m2": 2.26, "asymmetry": 0.0, "isotope": "45Sc", "quadrupole_coupling_size_MHz": 12.0, "highest_NQR_line_MHz": 2.57}, "Ni": {"Vzz_1e21_V_per_m2": 0.0}, "Al1": {"Vzz_1e21_V_per_m2": 1.62, "asymmetry": 0.0, "Vzz_axis": "along ⟨100⟩", "isotope": "27Al", "quadrupole_coupling_size_MHz": 5.75, "highest_NQR_line_MHz": 1.73}, "Al2": {"Vzz_1e21_V_per_m2": -0.46, "asymmetry": 0.0, "Vzz_axis": "along ⟨100⟩ (towards a neighbouring Ni)", "isotope": "27Al", "quadrupole_coupling_size_MHz": 1.65, "highest_NQR_line_MHz": 0.494}}}, "ground_state": {"method": "r²SCAN", "program": "dft", "energy_above_hull_meV_per_atom": 27, "magnetic_order": "none"}, "notes_on_the_results": {"notes": ["By Löwdin's projections, Al1's p orbital along the axis of Vzz holds 0.66 electrons, and the two across it 0.81 each on average; Al2's p orbital along the axis of Vzz holds 0.76 electrons, and the two across it 0.78 each on average. These counts move charge from anions to cations, so they compare only between sites with like neighbours, and to about 0.03 electron. In our tests an imbalance of under 0.2 electron followed the gradient poorly.", "At Sc, a coarser mesh of k-points may change the gradient by up to a quarter, or by 0.04 × 10²¹ V/m² where it is small."]}, "run_times": {"this_property": ["r²SCAN single point with electric field gradients (17 atoms, 9×9×9 k-mesh): 7 s on 16 vCPUs (AMD EPYC).", "r²SCAN single point with electric field gradients (17 atoms, 7×7×7 k-mesh): 9 s on 4 vCPUs (AMD EPYC).", "r²SCAN single point (17 atoms, 10×10×10 k-mesh): 10 s on 16 vCPUs (AMD EPYC).", "Together these used 5.1 vCPU-minutes."]}}